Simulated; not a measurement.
{"formula": "C3H8AgN5O2", "space_group": "P2_1", "property": "Bader charges", "method": {"name": "r²SCAN+rVV10, with Bader's analysis of the density", "program": "our DFT code", "known_error": "In our tests on over 100 crystals, our DFT code's and VASP's mean charges of an element differed by 0.01 e in the median, and by about 0.3 e at most, in perchlorates, where our DFT code's match a calculation with all the electrons."}, "notes": ["Sites are numbered by element in the order of the structure's list, and are given only where an element's atoms differ by 0.05 e or more.", "A Bader charge is not an oxidation state: in a salt it's usually smaller, and in an alloy it also counts how the atoms share the space.", "Our own script averages the atoms' charges, and gives any maximum of the density on a bond between two like atoms of a non-metal or metalloid to those atoms.", "The remaining notes are on the crystal's structure and ground state.", "r²SCAN+rVV10 puts Cu's and Ag's filled d levels too high, so such a compound's gap is typically 0.6 to 1.1 eV too narrow, and can close."], "caution": "The crystal's structure or ground state is in some doubt; see the notes after the results.", "values": {"mean_charges_e": {"Ag": 0.54, "C": 1.04, "O": -0.96, "N": -1.07, "H": 0.45}, "charges_of_unlike_sites_e": {"C1": 1.56, "C2": 0.93, "C3": 0.64, "O1": -0.65, "O2": -1.26, "N1": -1.16, "N2": -1.15, "N3": -0.4, "N4": -1.32, "N5": -1.33, "H1": 0.45, "H2": 0.46, "H3": 0.46, "H4": 0.44, "H5": 0.41, "H6": 0.43, "H7": 0.52, "H8": 0.44}, "mean_basin_volumes_Å3": {"Ag": 22.5, "C": 7.5, "O": 16.1, "N": 15.5, "H": 3.1}}, "structure": {"cell": {"a": 3.551, "b": 11.623, "c": 8.718, "beta": 94.81}, "sites": [["Ag", "2a", 0.0295, 0.0014, 0.2982], ["C", "2a", 0.4, 0.9211, 0.8226], ["C", "2a", 0.4197, 0.5627, 0.3737], ["C", "2a", 0.4557, 0.5347, 0.2185], ["O", "2a", 0.2274, 0.7076, 0.146], ["O", "2a", 0.2694, 0.8532, 0.7206], ["N", "2a", 0.094, 0.3373, 0.608], ["N", "2a", 0.183, 0.1566, 0.19], ["N", "2a", 0.3621, 0.6105, 0.1082], ["N", "2a", 0.3829, 0.5954, 0.4976], ["N", "2a", 0.4206, 0.897, 0.9726], ["H", "2a", 0.004, 0.7224, 0.7971], ["H", "2a", 0.0086, 0.7708, 0.3306], ["H", "2a", 0.0167, 0.8327, 0.5039], ["H", "2a", 0.2256, 0.1497, 0.0765], ["H", "2a", 0.3767, 0.3248, 0.6081], ["H", "2a", 0.4282, 0.1844, 0.2466], ["H", "2a", 0.3236, 0.8215, 0.0163], ["H", "2a", 0.5454, 0.9551, 0.0468]], "relaxed_in": "r²SCAN+rVV10", "starting_structure": "a measured one from the Crystallography Open Database"}, "ground_state": {"method": "r²SCAN+rVV10", "program": "our DFT code", "energy_above_hull_meV_per_atom": 240, "magnetic_order": "none"}, "notes_on_the_results": {"notes": ["The remaining notes are on the crystal's structure and ground state.", "Its volume ends 10% smaller and its cell's a ends 7% shorter than in the measured structure from which it began. The calculation leaves out thermal and zero-point expansion."]}, "run_times": {"this_property": ["Our DFT code, r²SCAN+rVV10 single point with Bader charges (38 atoms, 132 k-points): 22 s on 16 vCPUs (AMD EPYC)."]}}